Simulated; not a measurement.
{"material": "amorphous Hf₄₆La₃₉Ta₁₅ oxide", "nominal_atomic_percent": {"Hf": 15.97, "La": 13.54, "O": 65.28, "Ta": 5.21}, "how_its_cells_were_made": "The learned potential PET-MAD-S 1.6 cooled 6 melts of about 99 atoms (starting temperature 4000 to 4500 K) at 88 to 99 K/ps, with its pressure corrected to DFT's, to 45% of their starting temperature, and then to 300 K in a few ps. VASP, in r²SCAN+rVV10 without spin, then relaxed each glass's atoms and volume at 0 K. Springs kept the hot anions from pairing. So fast a quench leaves more disorder than a real glass has, and the composition may really crystallise or unmix.", "cells": 6, "density": {"method": "The volume that VASP's r²SCAN+rVV10 gave after the learned potential's quench.", "known_error": "It was 4% from the measured density (root mean square) in 45 oxide glasses and dense films.", "g_per_cm3": 7.91}, "thermal_conductivity": {"method": "Calculated by the harmonic theory of Allen and Feldman, in r²SCAN+rVV10 without spin, by our plane-wave PAW DFT code. That relaxed each cell's atoms again at its volume, to 0.003 eV/Å, and found its force constants by perturbation theory, at 500 eV and Γ. They were interpolated to 4×4×4 wavevectors, with the long-ranged forces of the Born charges. A mode's diffusivity sums its couplings to the others by the heat flux, and we gave that sum's delta function a Gaussian's standard deviation of 0.93 to 1 meV, which is four spacings of the lower half of the modes. The modes have Bose–Einstein statistics, and the structure is frozen at every temperature. Anharmonicity, the long free paths of sound waves, any electrons' heat and a film's interfaces are left out.", "known_error": "It usually reads low, and it failed its check on films. For about 55 bulk oxide glasses at room temperature, it gave a median 0.8 of the measured value, and 0.65 to 1.1 for eight in ten. About a quarter of those were measured as diffusivities, which we multiplied by our own heat capacities. For 19 oxide and nitride films the median was 0.8 too, but that range was 0.5 to 1.6, and it predicted the changes between one laboratory's films no better than assuming none. In–Zn and In–Ga–Zn oxides read 0.45 to 0.75, and no oxide of Hf or Zr could be checked. Other temperatures are nearly unchecked, and the cold values can be much lower still, as Si₃N₄'s was at 100 K.", "numerical_tests": "In tests on three to fourteen oxide cells each, other k-points, a higher cutoff or HSE06 moved the value at 300 K by under 2%. Twice the atoms moved Al₂O₃'s by 2%, and SiO₂'s by −1 ± 8%. VASP's force constants, with our own sum, agreed within 3% in two cells.", "at_300_k_w_per_m_k": 0.742, "its_standard_error_over_the_cells": 0.01, "by_cell_at_300_k_w_per_m_k": {"1": 0.735, "2": 0.784, "3": 0.723, "4": 0.721, "5": 0.777, "6": 0.713}, "thermal_diffusivity_at_300_k_mm2_per_s": 0.321, "by_temperature_w_per_m_k": {"100 K": 0.398, "150 K": 0.531, "200 K": 0.627, "250 K": 0.694, "300 K": 0.742, "400 K": 0.801, "500 K": 0.833, "600 K": 0.852}}, "minimum_thermal_conductivity": {"method": "Cahill and Pohl's formula, for comparison, with the speeds of sound from Voigt's averages of VASP's r²SCAN+rVV10 elastic constants. For those a learned potential proposed how the ions follow a strain.", "known_error": "For about 75 oxides and nitrides, the value at 300 K was a median 1.0 times the measured one, and 0.7 to 1.6 for eight in ten. Such cells' Young's moduli average about a fifth under the measured ones, so the speeds are probably a tenth low.", "longitudinal_and_transverse_speeds_km_per_s": [4.47, 2.25], "at_300_k_w_per_m_k": 0.79, "at_high_temperature_w_per_m_k": 0.85}, "thermodynamics": {"method": "Our harmonic sums over the same r²SCAN+rVV10 modes of our DFT code, at constant volume.", "known_error": "They weren't checked against measurements. They leave out anharmonicity, expansion, the glass transition and the configurational entropy.", "heat_capacity_j_per_g_k": {"100 K": 0.135, "150 K": 0.194, "200 K": 0.237, "250 K": 0.269, "300 K": 0.292, "400 K": 0.321, "500 K": 0.337, "600 K": 0.346}, "vibrational_entropy_at_300_k_j_per_k_and_mole_of_atoms": 22.6, "zero_point_energy_mev_per_atom": 61.8}, "vibrations": {"method": "Our sums over the same harmonic r²SCAN+rVV10 modes and Allen–Feldman diffusivities of our DFT code, with the cells pooled. A participation ratio is 1 where all atoms share a mode's energy equally.", "known_error": "They weren't checked against measurements. In four cells of various glasses, VASP's wavenumbers agreed within about 5 cm⁻¹ (root mean square). So small a cell describes the lowest band poorly, and overstates a localised mode's participation ratio.", "columns": ["per cent of the modes", "their mean diffusivity in mm²/s", "per cent of the conductivity at 300 K", "their mean participation ratio at Γ", "per cent of the infrared intensity at Γ, by the Born charges of every cell"], "by_wavenumber_per_cm": {"0 to 50": [2.8, 0.66, 7.4, 0.2, 0.4], "50 to 100": [10.3, 0.445, 17.9, 0.26, 1.3], "100 to 150": [11.3, 0.377, 16.4, 0.28, 2.7], "150 to 200": [9.9, 0.302, 11.1, 0.35, 5.4], "200 to 250": [8.4, 0.223, 6.7, 0.36, 7.5], "250 to 300": [7.6, 0.255, 6.6, 0.34, 13.5], "300 to 350": [7.1, 0.291, 6.7, 0.32, 15.1], "350 to 400": [6.7, 0.296, 6.1, 0.32, 12.7], "400 to 450": [6.7, 0.287, 5.5, 0.3, 9.8], "450 to 500": [5.8, 0.271, 4.2, 0.27, 6.1], "500 to 550": [5.7, 0.267, 3.6, 0.25, 7.7], "550 to 600": [4.9, 0.268, 2.9, 0.24, 6.3], "600 to 650": [3.6, 0.3, 2.2, 0.23, 4.7], "650 to 700": [2.9, 0.292, 1.5, 0.22, 2.7], "700 to 750": [2.8, 0.213, 1.0, 0.18, 1.9], "750 to 800": [1.8, 0.09, 0.2, 0.09, 1.2], "800 to 850": [1.2, 0.046, 0.1, 0.06, 0.6], "850 to 900": [0.3, 0.007, 0.0, 0.03, 0.2], "900 to 950": [0.1, 0.038, 0.0, 0.02, 0.1]}}, "dielectric_response": {"method": "Perturbation theory in r²SCAN+rVV10 by our DFT code, on a shifted 2×2×2 mesh, with the ions' part from the harmonic modes at Γ. One soft mode can dominate that part in a cell, so these are medians over every cell.", "known_error": "These weren't themselves checked against measurements. In 356 oxide cells both constants were a median 2% above those of a method in VASP, whose static constant erred by about 25% against measured oxides. That one was 1.6 to 1.8 times too high for five of nine films with much La or Zr, and only 0.4 to 0.6 of the four highest measured constants, those of Nb₂O₅, SrTa₂O₆, LaLuO₃ and a bismuth borate.", "electronic_dielectric_constant": 4.28, "static_dielectric_constant": 22.6, "mean_born_charges_e": {"Hf": 4.83, "La": 4.27, "O": -2.52, "Ta": 5.64}}, "run_times": ["r²SCAN+rVV10 relaxation, perturbation theory with a field and Allen–Feldman sums in our DFT code, 6 runs (98 to 103 atoms): 753 to 1,200 s each on 16 vCPUs (AMD EPYC)."]}